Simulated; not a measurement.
{"formula": "BaSn2O3", "space_group": "C2/c", "property": "point defect", "of": {"defect": "interstitial O"}, "method": {"name": "HSE06 supercell at one k-point, with the atoms held where r²SCAN left them after a search in PBEsol, and corrected for its size", "program": "VASP 6.6.1, with our DFT code for the band gap and the permittivities, and pydefect 0.10.1 for the correction"}, "notes": ["Charges from 0 to −2 were calculated, in a supercell of 48 atoms whose images lie 10.2 Å apart. There, at one mean-value k-point, away from Γ, VASP relaxed nine defect structures with PBEsol, and then, with r²SCAN, the best at each charge that the defect held. A relaxation stops, often at its first step in the second functional, once it is predicted to gain under 4 meV more in the first or 8 meV in the second, and that gain is counted. One that runs out of steps may have up to 50 meV left. The size correction (after Kumagai and Oba) uses a static permittivity of 11 to 32 by axis.", "VASP then ran HSE06 on three of the defect's structures and on the perfect cell, with the atoms held. Those are the states that were stable in r²SCAN or might become so, and the hybrid hasn't tested any other charge. The valence-band top is the perfect cell's highest level, moved by r²SCAN's step from its k-point to the true top, and the gap of 1.7 eV is HSE06's by our DFT code. These values leave out spin–orbit coupling, which hardly changes the ground state's gap.", "Only its likeliest places were calculated, so a lower one may have been missed. Only the nearest neighbours are listed, so longer bonds may be left out.", "The remaining notes are on the crystal's structure and ground state.", "The gap in r²SCAN is typically 20 to 30% too narrow, by our tests."], "structure": {"cell": {"a": 5.69, "b": 10.822, "c": 8.15, "beta": 90.79}, "sites": [["Ba", "4e", 0, 0.0126, 0.25], ["Sn", "8f", 0.0063, 0.3238, 0.5065], ["O", "4e", 0, 0.6283, 0.25], ["O", "8f", 0.1341, 0.1419, 0.5191]], "relaxed_in": "r²SCAN", "starting_structure": "a calculated one from the Open Quantum Materials Database"}, "values": {"host_band_gap_eV": 1.73, "stable_charges": [0, -2], "further_charges_may_be_stable": true, "transition_levels": [{"charges": "0/-2", "above_valence_band_eV": 1.35, "below_conduction_band_eV": 0.38}]}, "ground_state": {"method": "r²SCAN", "program": "our DFT code", "energy_above_hull_meV_per_atom": 83, "magnetic_order": "none"}, "notes_on_the_results": {"notes": ["As the Fermi level rises through the gap, the defect's charge goes from 0 to −2. (0/−2) lies 1.35 eV above the valence-band top and 0.38 eV below the conduction-band bottom. It takes more than one electron at once (negative U), and there the charge −1 lies 0.38 eV higher. No positive state was found to be stable in the gap.", "Counting from the valence-band top, the study from r²SCAN's energies, in the same gap, has (0/−2) at 1.24 eV.", "At a charge of −2, it has 2 Sn at 2.09 to 2.17 Å and 1 Ba at 2.77 Å. At a charge of 0, it has 2 Sn at 1.93 to 2.47 Å and 1 Ba at 2.74 Å.", "No run was made at a positive charge, since the search stops where PBEsol shows no level of the defect's own for more holes, so such a state isn't ruled out.", "The remaining notes are on the crystal's structure and ground state.", "The crystal's relaxation began in space group P-1 with 12 atoms in the primitive cell, and ended within 0.03 Å of the higher symmetry of space group C2/c."], "on_the_method": {"known_error": "This sort of defect wasn't checked systematically, but donors' levels deeper than 0.1 eV were 0.3 eV from measured ones on average, and anion vacancies' 0.5 eV."}}, "run_times": {"this_property": ["Our DFT code, r²SCAN single point (12 atoms, 48 k-points): 12 s on 4 vCPUs (AMD EPYC).", "Our DFT code, r²SCAN single point (12 atoms, 168 k-points): 12 s on 16 vCPUs (AMD EPYC).", "Our DFT code, HSE06 single point with band energies (12 atoms, 75 k-points, bands at 6 k-points): 6.8 min on 16 vCPUs (AMD EPYC).", "Our DFT code, r²SCAN single point with band energies (12 atoms, 80 k-points, bands at 4 k-points): 19 s on 4 vCPUs (AMD EPYC).", "Our DFT code, r²SCAN DFPT Γ-point phonons, permittivity and Born charges with their ground state (12 atoms, 75 k-points, further k-points of its own for the field's response): 69 s on 16 vCPUs (AMD EPYC).", "Our DFT code, r²SCAN DFPT Γ-point phonons with their ground state (12 atoms, 252 k-points): 1.8 min on 16 vCPUs (AMD EPYC).", "pydefect, finite-size charge corrections, 8 runs: 2 to 4 s each on 4 vCPUs (AMD EPYC), summing to 21 s.", "Its runs, timed or not, include those on the perfect crystal, and the semilocal search for the defect's structures."]}}